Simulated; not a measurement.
{"formula": "Ce3AmV4O16", "space_group": "P-4m2", "property": "electric field gradients and quadrupole couplings", "method": {"name": "r²SCAN+U (U = 1 eV on Ce and 1 eV on V)", "program": "dft", "known_error": "In our tests on 74 crystals, none a known magnet or with a U, 83 quadrupole couplings lay typically 10% from the measured ones, but small ones can be far off, and in four salts with nearly degenerate d orbitals Fe's Mössbauer splittings were mostly 1.6 to 3 times too large."}, "notes": ["The gradients are for atoms at rest. Vzz is the tensor's principal value of largest size. A coupling is the size of eQVzz/h, for the isotope's tabulated quadrupole moment Q (Stone, IAEA, INDC(NDS)-0833, 2021). A site's number counts its element's sites in the structure's order.", "Spin–orbit coupling is left out, which can move the gradients at and beside Ce and Am. In our tests it moved some heavy elements' by next to nothing, and Bi's in Bi₂Se₃ by over half.", "The gradients are those of the magnetic state, whose order, uneven filling of the orbitals or slight distortion can give a site a gradient or an asymmetry that the structure's symmetry forbids. Where it makes a site's atoms differ, the largest is given. An NQR line leaves out the hyperfine field of that order, which would split it.", "The remaining notes are on the crystal's structure and ground state.", "Nearly all the compounds of Am from which the hull is built are copies of like elements' compounds, so a missing competing phase is likelier than usual.", "A partly filled 5f shell has several states in r²SCAN, and a calculation can end in one that is up to 0.1 eV per atom above the lowest, with another gap and another ranking of the magnetic orders. In our tests against measurement, r²SCAN bound trivalent americium too weakly, by about 0.8 eV for each Am atom, and tetravalent by 0.4. So it can make americium divalent where it really isn't.", "The ground state's moments on americium are the spins alone, without the orbital moments that spin–orbit coupling brings. In trivalent americium, the usual kind, the orbital moment cancels the spin, so americium may really have no moment.", "r²SCAN+U can choose the wrong magnetic order, or give one to a crystal that really has none."], "caution": "Some of these results are doubtful; see the notes after them.", "values": {"sites": {"Ce1": {"Vzz_1e21_V_per_m2": null}, "Ce2": {"Vzz_1e21_V_per_m2": null}, "Am": {"Vzz_1e21_V_per_m2": null}, "V1": {"Vzz_1e21_V_per_m2": -4.26, "asymmetry": 0.15, "Vzz_axis": "along c", "isotope": "51V", "quadrupole_coupling_size_MHz": 5.35, "highest_NQR_line_MHz": 1.14}, "V2": {"Vzz_1e21_V_per_m2": -4.48, "asymmetry": 0.01, "Vzz_axis": "along c", "isotope": "51V", "quadrupole_coupling_size_MHz": 5.64, "highest_NQR_line_MHz": 1.21}, "V3": {"Vzz_1e21_V_per_m2": -4.3, "asymmetry": 0.12, "Vzz_axis": "along c", "isotope": "51V", "quadrupole_coupling_size_MHz": 5.41, "highest_NQR_line_MHz": 1.16}, "O1": {"Vzz_1e21_V_per_m2": 2.03, "asymmetry": 0.56, "isotope": "17O", "quadrupole_coupling_size_MHz": 1.26, "highest_NQR_line_MHz": 0.357}, "O2": {"Vzz_1e21_V_per_m2": 2.07, "asymmetry": 0.62, "isotope": "17O", "quadrupole_coupling_size_MHz": 1.28, "highest_NQR_line_MHz": 0.361}, "O3": {"Vzz_1e21_V_per_m2": 2.13, "asymmetry": 0.51, "isotope": "17O", "quadrupole_coupling_size_MHz": 1.32, "highest_NQR_line_MHz": 0.378}, "O4": {"Vzz_1e21_V_per_m2": 2.02, "asymmetry": 0.57, "isotope": "17O", "quadrupole_coupling_size_MHz": 1.25, "highest_NQR_line_MHz": 0.354}}}, "structure": {"cell": {"a": 7.37, "c": 6.485}, "sites": [["Ce", "1a", 0, 0, 0], ["Ce", "2g", 0, 0.5, 0.2495], ["Am", "1c", 0.5, 0.5, 0.5], ["V", "1b", 0.5, 0.5, 0], ["V", "1d", 0, 0, 0.5], ["V", "2g", 0, 0.5, 0.7487], ["O", "4j", 0.1786, 0, 0.6684], ["O", "4j", 0.3211, 0, 0.0821], ["O", "4k", 0.1794, 0.5, 0.581], ["O", "4k", 0.3208, 0.5, 0.1683]], "relaxed_in": "r²SCAN+U (U = 1 eV on Ce and 1 eV on V)", "starting_structure": "a guess, made by putting other elements into another crystal's structure, with its cell estimated from like compounds, by learned potentials and a fit to DFT's volumes"}, "ground_state": {"method": "r²SCAN+U", "program": "dft", "energy_above_hull_meV_per_atom": 0, "magnetic_order": "ferromagnetic", "kind_of_order_is_decided_in_this_method": false}, "notes_on_the_results": {"notes": ["In 10²¹ V/m², Vzz comes out as +2.22 (asymmetry 0.17) at Ce1, +2.07 (asymmetry 0.70) at Ce2 and +9.31 (asymmetry 0.49) at Am. That isn't given as a value, since the f shell may be partly filled, and this calculation can't be relied on for which of its orbitals are filled.", "By Löwdin's projections, V1's d orbitals hold 3.24 electrons, and dxy + dx²−y² − (dxz + dyz)/2 − dz² is −0.02, with z along the axis of Vzz; V2's d orbitals hold 3.25 electrons, and dxy + dx²−y² − (dxz + dyz)/2 − dz² is −0.04, with z along the axis of Vzz; V3's d orbitals hold 3.25 electrons, and dxy + dx²−y² − (dxz + dyz)/2 − dz² is −0.02, with z along the axis of Vzz. These counts move charge from anions to cations, so they compare only between sites with like neighbours, and to about 0.03 electron. A positive imbalance makes Vzz more positive, but uneven p orbitals, which aren't counted, often outweigh it.", "At O1, O2, O3 and O4, a coarser mesh of k-points may change the gradient by up to a quarter, or by 0.04 × 10²¹ V/m² where it is small.", "The remaining notes are on the crystal's structure and ground state.", "The magnetic order is undecided, since the lowest states are too close to rank with confidence.", "A distortion to a lower symmetry shifts atoms by up to 0.01 Å, which is averaged out in the structure that is given.", "The electrons with a U may settle in several states, and this is the lowest that a search found in this cell.", "The ground state's Fermi level lies about 0.2 eV above a gap of about 0.4 eV, with 3 electrons between them for every 24 atoms, and less than 0.1 eV below a gap of about 0.4 eV, with 1 hole between them for every 24 atoms. r²SCAN puts the filled 5f levels of americium too high and the empty ones too low, which can close a gap, and then makes its magnetic order unreliable.", "The crystal comes out as a metal with its U, which suits insulators: a U favours moments, and an order of charges or orbitals that would open a gap can be missed."]}, "run_times": {"this_property": ["r²SCAN+U single point with electric field gradients, with its SCF unconverged (48 atoms, 144 k-points, spin-polarised): 82 min on 16 vCPUs (Intel Xeon).", "r²SCAN+U single point with electric field gradients, 2 runs (48 atoms, spin-polarised): 24 min (72 k-points) and 65 min (144 k-points) on 16 vCPUs (Intel Xeon).", "r²SCAN+U single point, with its SCF unconverged (48 atoms, 128 k-points, spin-polarised): 62 min on 16 vCPUs (Intel Xeon).", "r²SCAN+U single point (48 atoms, 128 k-points, spin-polarised): 51 min on 32 vCPUs (Intel Xeon).", "Together these used 89 vCPU-hours."]}}